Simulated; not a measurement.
{"formula": "WO(PO4)", "space_group": "C2/c", "property": "altermagnetism and spin splitting", "method": {"name": "r²SCAN+U (U = 3 eV on W)", "program": "dft", "known_error": "Its classing of a given order agreed with a second analysis for all 137 antiferromagnets in our tests, so it is as sure as the calculated order and structure."}, "notes": ["The values leave out spin–orbit coupling.", "The remaining notes are on the crystal's structure and ground state.", "The gap in r²SCAN+U may be too narrow, but a U on Mo or W can also open a gap in a crystal that is really a metal.", "The magnetic orders were compared without spin–orbit coupling, which is strong on W, and can change which is lowest.", "r²SCAN+U can choose the wrong magnetic order, or give one to a crystal that really has none.", "A U can give moments to a compound with one d electron that really has none, as it does the metal SrVO₃, and VO₂, whose ions really pair."], "structure": {"cell": {"a": 7.432, "b": 7.314, "c": 7.338, "beta": 120}, "sites": [["W", "4a", 0, 0, 0], ["P", "4e", 0, 0.3824, 0.25], ["O", "4e", 0, 0.9372, 0.25], ["O", "8f", 0.0069, 0.2605, 0.4236], ["O", "8f", 0.1898, 0.4921, 0.8417]], "relaxed_in": "r²SCAN+U (U = 3 eV on W)", "starting_structure": "a calculated one from the Materials Project"}, "values": {"is_altermagnet": false, "largest_spin_moment_within_a_sphere_μB": 0.44, "best_other_order_less_best_altermagnet_meV_per_magnetic_atom": -9.9}, "ground_state": {"method": "r²SCAN+U", "program": "dft", "energy_above_hull_meV_per_atom": 15, "magnetic_order": "antiferromagnetic"}, "notes_on_the_results": {"notes": ["In the calculated order, spins are parallel out to 3.67 Å, and opposed in all of the W–W pairs at 5.20 Å and in all at 5.21 Å. The real crystal's pattern can be another.", "It isn't an altermagnet, since a translation takes one spin's atoms to the other's, which makes the two spins' bands the same at every k-point. Of the orders that were searched, the best altermagnet lies 9.9 meV per W higher. That compares the best order of each sort on the structure and k-points of the search's rougher runs, and so leaves out what each gains by relaxing.", "The remaining notes are on the crystal's structure and ground state.", "The crystal's relaxation began in space group P-1 with 14 atoms in the primitive cell, and ended within 0.03 Å of the higher symmetry of space group C2/c.", "The crystal lies 15 meV per atom above another structure of this formula, one from the Materials Project in space group P2_12_12_1."]}}